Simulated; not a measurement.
{"formula": "TlPbSCl", "space_group": "P3m1", "property": "effective masses", "method": {"name": "r²SCAN+rVV10 without spin–orbit coupling or phonons, as the bare bands' conductivity masses, averaged over each edge's carriers at 300 K", "program": "The DFT code and BoltzTraP2 26.3.1", "known_error": "Without spin–orbit coupling, masses in compounds of Tl, Pb, Bi, Po or At can be far off, and in our tests on two lead chalcogenides were about four times the measured ones or more."}, "notes": ["A carrier's mass is the harmonic mean over directions.", "The distance to the next band is the least at one k-point, among the states within 0.1 eV of the edge.", "Spin–orbit coupling on its heavy atoms can change the masses markedly.", "The remaining notes are on the crystal's structure and ground state.", "Without spin–orbit coupling, the gap in r²SCAN+rVV10 of a compound of Pb, Bi or Po can be far wider than the real one, as it is in PbTe and Bi₂Te₃.", "With spin–orbit coupling a gap in r²SCAN+rVV10 is usually too narrow, so it needn't be nearer the real one than the gap without."], "caution": "Some of these results are doubtful; see the notes after them.", "structure": {"cell": {"a": 4.117, "c": 7.92}, "sites": [["Tl", "1a", 0, 0, 0], ["Pb", "1a", 0, 0, 0.4678], ["S", "1b", "1/3", "2/3", 0.2747], ["Cl", "1c", "2/3", "1/3", 0.7299]], "relaxed_in": "r²SCAN+rVV10", "starting_structure": "a calculated one from the Alexandria database"}, "values": {"electron_mass_mₑ": 0.32, "electron_masses_by_direction_mₑ": {"in the ab plane": 0.36, "along c": 0.26}, "electron_density_of_states_mass_mₑ": 0.68, "effective_density_of_conduction_states_at_300_K_per_cm3": 1.4e+19, "conduction_bottom_at": "M", "distance_to_the_next_conduction_band_eV": 1.75, "hole_mass_mₑ": 0.47, "hole_masses_by_direction_mₑ": {"in the ab plane": 0.77, "along c": 0.26}, "hole_density_of_states_mass_mₑ": 0.56, "effective_density_of_valence_states_at_300_K_per_cm3": 1.1e+19, "valence_top_at": "Γ", "distance_to_the_next_valence_band_eV": 1.52}, "ground_state": {"method": "r²SCAN+rVV10", "program": "dft", "energy_above_hull_meV_per_atom": 65, "magnetic_order": "none"}, "notes_on_the_results": {"notes": ["With spin–orbit coupling the conduction bottom is at H, so the electrons' masses may differ from these."]}, "run_times": {"this_property": ["r²SCAN+rVV10 single point with band energies, 6 runs (4 atoms, 108 k-points): from 8 s (bands at 69 k-points) to 25 s (bands at 320 k-points) on 4 vCPUs (Intel Xeon), summing to 91 s.", "BoltzTraP2, band interpolation and Boltzmann transport (4 atoms, 2 bands, 584 irreducible k-points): 37 s on 4 vCPUs (AMD EPYC).", "Together these used 8.5 vCPU-minutes."]}}